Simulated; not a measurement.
{"formula": "Mn2Pd3Ga", "space_group": "Cmmm", "property": "plasma frequency and Fermi velocity", "method": {"name": "r²SCAN", "program": "The DFT code and BoltzTraP2 26.3.1", "known_error": "In our tests on 28 metals, its plasma frequencies missed the measured ones by 13% in the median and were mostly too high, most of all in the magnets Fe and FeSn, at 1.7 and 2.6 times the measured."}, "notes": ["BoltzTraP2 interpolated the bands from 4968 irreducible k-points. The sums over the Fermi surface are at 300 K, without spin–orbit coupling. The plasma frequency is Drude's, unscreened. All electrons are taken to have one mean free path λ, which isn't calculated. Correlations that make electrons heavier are left out.", "These are the figures of the magnetic order that is given, and can change much with that order.", "The remaining notes are on the crystal's structure and ground state.", "r²SCAN can give a metal moments that are too large, or that the real one lacks, and can choose the wrong order.", "r²SCAN's large moments on Mn made several metals' volumes over 5% too large in our tests."], "caution": "The crystal's structure or ground state is in some doubt; see the notes after the results.", "structure": {"cell": {"a": 4.082, "b": 12.313, "c": 7.016}, "sites": [["Mn", "2a", 0, 0, 0], ["Mn", "2d", 0, 0, 0.5], ["Mn", "4i", 0, 0.3337, 0], ["Pd", "4l", 0, 0.5, 0.2533], ["Pd", "8n", 0, 0.1693, 0.2615], ["Ga", "4j", 0, 0.3387, 0.5]], "relaxed_in": "r²SCAN", "starting_structure": "a calculated one from the Alexandria database"}, "values": {"plasma_frequency_eV": 3.72, "rms_fermi_velocity_1e5_m_per_s": 4.64, "resistivity_times_mean_free_path_1e-16_ohm_m2": 17.6, "lowest_plasma_frequency_eV": 2.43, "highest_plasma_frequency_eV": 4.93, "resistivity_times_mean_free_path_along_best_axis_1e-16_ohm_m2": 11.1, "resistivity_times_mean_free_path_along_worst_axis_1e-16_ohm_m2": 32.9}, "ground_state": {"method": "r²SCAN", "program": "dft", "energy_above_hull_meV_per_atom": 26, "magnetic_order": "antiferromagnetic"}, "notes_on_the_results": {"notes": ["The plasma frequency is 4.93 eV along c, 3.38 along a and 2.43 along b, with a root mean square of 3.72. On their own k-mesh, these sums have 0.36 states per eV and atom at the Fermi level.", "The resistivity times λ is 11.1 × 10⁻¹⁶ Ω m² along c, 19.9 along a and 32.9 along b, with a harmonic mean of 17.6.", "The remaining notes are on the crystal's structure and ground state.", "The crystal's relaxation moved far from the starting structure."]}, "run_times": {"this_property": ["r²SCAN single point with band energies, 47 runs (24 atoms, 240 k-points, spin-polarised): from 54 s (bands at 120 k-points) to 5.4 min (bands at 236 k-points) on 16 vCPUs, summing to 2.1 h.", "BoltzTraP2, band interpolation and Boltzmann transport, 5 runs (24 atoms): from 5 s (20 bands, 48 irreducible k-points) to 25 s (22 bands, 1,860 irreducible k-points) on 4 vCPUs (AMD EPYC), summing to 51 s.", "BoltzTraP2, band interpolation and Boltzmann transport (24 atoms, 22 bands, 4,968 irreducible k-points): 1.9 min on 32 vCPUs (AMD EPYC).", "Together these used 35 vCPU-hours."]}}